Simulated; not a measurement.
{"formula": "Sr2HgNpO6", "space_group": "C2/m", "property": "refractive index and optical absorption", "method": {"name": "r²SCAN by independent particles, moved to HSE06's gap, without excitons, local fields, phonons or spin–orbit coupling", "program": "dft", "known_error": "We have no test on magnets, and in our tests on 54 other crystals with direct gaps over 1.2 eV, it missed the refractive index measured below the gap by 3% on average."}, "notes": ["Spin–orbit coupling, which is left out, splits a partly filled f shell, and may change the gap and this spectrum markedly.", "The onsets share the error of HSE06's gap. We have no test on such magnets, and in our tests on four magnetic dioxides of actinides HSE06 missed the measured gap by 0.3 eV on average.", "The remaining notes are on the crystal's structure and ground state.", "A partly filled 5f shell has several states in r²SCAN, and a calculation can end in one that is up to 0.1 eV per atom above the lowest, with another gap and another ranking of the magnetic orders.", "The ground state's moments on neptunium are the spins alone, without the orbital moments that spin–orbit coupling brings. The real moments on neptunium, and their order, may be quite different, or they may vanish.", "r²SCAN puts the filled 5f levels of neptunium too high and the empty ones too low, so the real gap may be much wider than r²SCAN's, as it was by 1.5 to 2 eV in our tests of three dioxides.", "With spin–orbit coupling a gap in r²SCAN is usually too narrow, so it needn't be nearer the real one than the gap without.", "r²SCAN can choose the wrong magnetic order, or give one to a crystal that really has none."], "values": {"refractive_index_at_long_wavelengths": 2.14, "electronic_permittivity": 4.58, "refractive_index_at_589_nm": 2.23, "refractive_index_at_589_nm_by_polarisation": {"nearly perpendicular to the bc plane": 2.18, "along b": 2.23, "at 8° from c": 2.27}, "birefringence_at_long_wavelengths": 0.064, "birefringence_at_589_nm": 0.085, "abbe_number": 17, "onset_of_direct_absorption_at_1_per_μm_eV": 3.29, "onset_above_band_gap_eV": 0.54, "onset_of_direct_absorption_at_10_per_μm_eV": 3.79, "direct_absorption_at_589_nm_per_μm": 0, "efficiency_of_an_ideal_solar_cell_0.5_μm_thick_by_direct_absorption_percent": 2.9}, "structure": {"cell": {"a": 10.585, "b": 5.91, "c": 5.987, "beta": 124.13}, "sites": [["Sr", "4i", 0.2507, 0, 0.7255], ["Hg", "2a", 0, 0, 0], ["Np", "2d", 0, 0.5, 0.5], ["O", "4i", 0.2851, 0, 0.1711], ["O", "8j", 0.067, 0.2571, 0.3322]], "relaxed_in": "r²SCAN", "starting_structure": "a calculated one from the Alexandria database"}, "ground_state": {"method": "r²SCAN", "program": "dft", "energy_above_hull_meV_per_atom": 62, "magnetic_order": "antiferromagnetic"}, "notes_on_the_results": {"notes": ["Every transition is moved up by 1.05 eV, which makes the least direct gap 2.76 eV, as in HSE06. That is also its band gap, to within 0.02 eV.", "The transition across r²SCAN's least direct gap is forbidden or nearly so: its Kane energy 2|p|²/m is under 0.01 eV. The first transition at that point whose mean Kane energy is 1 eV or more lies 2.88 eV higher.", "Direct absorption that is under 1 per μm, but can still matter in a thick piece, begins at the least direct gap of 2.76 eV.", "Some polarisation reaches 1 per μm at 3.24 eV, and at 3.55 eV all of them do, a spread of 0.31 eV. The first polarisation lies at 27° from b and the last nearly perpendicular to the bc plane, 89° apart.", "Up to 10 eV, the mean ε₂, smoothed by 0.1 eV, has peaks of 4.3 at 5.1 eV and 5.9 at 6.7 eV.", "Sunlight (AM1.5G) offers 3.5 mA/cm² above the band gap of 2.75 eV, of which a film 500 nm thick on a mirror, with no reflection at its front, absorbs 1.3. With only the radiative loss of a perfect absorber with that gap, a film's efficiency would be 2.9%.", "In a magnet one shift for all transitions is crude, and those within an ion's own shell, which colour many such crystals, are missing. With Np, spin–orbit coupling could lower the edge by anything from almost nothing to about 1.2 eV, and no value from this spectrum is corrected for that. If p, d or f levels of Hg and Np form a band edge, spin–orbit coupling mixes them, which can brighten a weak or forbidden transition, though not one that parity forbids, and can shrink the spread between polarisations. r²SCAN misplaces the f levels of Np, so the transitions from or to them are unreliable."]}, "run_times": {"this_property": ["HSE06 single point with band energies, 2 runs (20 atoms, 24 k-points, bands at 5 k-points, spin-polarised): 6.3 to 9.5 min each on 16 vCPUs (Intel Xeon).", "PBEsol+U single point, 2 runs (20 atoms, 8 k-points, spin-polarised): 21 to 35 s each on 4 vCPUs (Intel Xeon).", "PBEsol+U search for the lowest filling of the orbitals (20 atoms, 8 k-points, spin-polarised, light settings): 33 s on 4 vCPUs (Intel Xeon).", "r²SCAN single point with independent-particle optics, 2 runs (20 atoms, 150 k-points, spin-polarised): 1.8 min (1 k-point for the optics, 74 empty bands) and 22 min (109 empty bands, k·p interpolation between the k-points) on 16 vCPUs (Intel Xeon).", "Together these used 11 vCPU-hours."]}}